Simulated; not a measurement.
{"formula": "Ba2VSe3F2", "space_group": "Pnma", "property": "band gap and magnetic moments under pressure", "method": {"name": "r²SCAN, from cells of slightly less and more volume with the shape and atoms relaxed, at 0 K", "program": "dft", "known_error": "In our tests of r²SCAN on nine mostly stiff crystals without moments, the gap's dE/d ln V was on average 1.0 eV from the measured one and its dE/dP 7 meV per GPa, though a soft crystal's error per GPa can be many times that, and those tests say nothing of a magnet's slopes."}, "notes": ["The remaining notes are on the crystal's structure and ground state.", "r²SCAN can choose the wrong magnetic order, or give one to a crystal that really has none."], "caution": "Some of these results are doubtful; see the notes after them.", "values": {"gap_slope_with_pressure_meV_per_GPa": -32.0, "gap_slope_with_log_volume_eV": 1.3, "least_direct_gap_slope_with_log_volume_eV": 0.84, "log_moment_slope_with_log_volume": 0.5, "hydrostatic_bulk_modulus_GPa": 40.5}, "structure": {"cell": {"a": 6.339, "b": 19.256, "c": 6.505}, "sites": [["Ba", "8d", 0.2485, 0.0739, 0.0051], ["V", "4c", 0.3448, 0.25, 0.4016], ["Se", "4c", 0.2249, 0.25, 0.054], ["Se", "8d", 0.249, 0.1416, 0.5182], ["F", "8d", -0.0001, 0.0005, 0.7486]], "relaxed_in": "r²SCAN", "starting_structure": "a guess, made by putting other elements into another crystal's structure, and relaxing or resizing it with learned potentials"}, "ground_state": {"method": "r²SCAN", "program": "dft", "energy_above_hull_meV_per_atom": 0, "band_gap_eV": 0.67, "magnetic_order": "ferromagnetic", "kind_of_order_is_decided_in_this_method": false}, "notes_on_the_results": {"notes": ["With 2% less and more volume (steps of 0.02 in ln V), and the shape and atoms relaxed, in the same magnetic order, the pressure changes by +0.85 and −0.77 GPa, which is a bulk modulus of 40.5 GPa. Each 1% of volume changes a by 0.36%, b by 0.14% and c by 0.49%.", "The r²SCAN gap changes by −26 meV when squeezed and by +26 meV when stretched, so dE/d ln V is 1.30 eV and dE/dP is −32.0 meV per GPa.", "The least direct gap changes by −17 meV when squeezed and by +17 meV when stretched, so its dE/d ln V is 0.84 eV and its dE/dP is −20.9 meV per GPa.", "The integral of the spin density's size, which is 0.21 μB per atom, changes by −1.02% when squeezed and by +0.98% when stretched, so d ln m/d ln V is 0.50. The net moment doesn't change.", "A slope of under 1 eV in the volume is within the method's error, so even its sign is unsure.", "The remaining notes are on the crystal's structure and ground state.", "The magnetic order is undecided, since the lowest states are too close to rank with confidence.", "Without a U, the gap in r²SCAN of a compound with moments on an open d shell can be several times too narrow."]}, "run_times": {"this_property": ["r²SCAN relaxation in a fixed cell, 6 runs (32 atoms, 50 k-points, spin-polarised): from 30 s (1 step) to 3.1 min (5 steps) on 16 vCPUs, summing to 10 min.", "r²SCAN single point with band energies, 3 runs (32 atoms, 50 k-points, spin-polarised): from 45 s (bands at 28 k-points) to 2.9 min (bands at 27 k-points) on 16 vCPUs, summing to 4.5 min.", "Together these used 3.9 vCPU-hours."]}}